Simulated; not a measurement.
{"material": "LaScO₃/K₀.₅Na₀.₅NbO₃ on NdScO₃(001)", "family": "junctions of perovskite oxides", "design": {"substrate": "NdScO3", "face": "001", "first": "LaScO3", "second": "K0.5Na0.5NbO3"}, "junction": "LaScO₃/K₀.₅Na₀.₅NbO₃ on NdScO₃(001)", "structure": "perovskite", "substrate": "NdScO₃", "face": "(001)", "method": {"program": "dft", "version": "0.2.0 for most permittivities and relaxations of superlattices", "settings": "PAW at 520 eV. Each layer is relaxed in r²SCAN as a strained bulk crystal. Its band edges are those of a dielectric-dependent hybrid, which is PBE0 with its share of exact exchange set once to the inverse of the layer's electronic permittivity in r²SCAN. r²SCAN adds the shifts from a finer k-mesh and from spin–orbit coupling. The potentials at the atoms of an r²SCAN superlattice line up the two layers, whose middles are held while the interfaces relax, and the barriers are the mean of its two interfaces'."}, "check_against_measurements": {"summary": "The barrier for holes was compared with five measured junctions (Schafranek et al., 2011; Treske et al., 2015; Baniecki et al., 2017; Kim et al., 2019; Hoffmann et al., 2026), which are too few for a verdict. Two of the five are photoemission values that their authors think 0.3 and 0.4 eV too small, and two more junctions were left out since laboratories disagree. Its mean error was 0.58 eV in a value, more than the measured values' mean size of 0.34 eV, and 0.43 eV in a change between two junctions, which beats predicting no change (0.73 eV) only through one of the five. Two barriers calculated as 1.1 eV were measured as 0.16 and 0.30 eV, and one calculated as −0.54 eV as 0.15 eV. HSE06, which hadn't been chosen beforehand, did better on the same five, with 0.37 eV in a value and 0.16 eV in a change. The barrier for electrons did worse than predicting no change, with a mean error of 1.2 eV on six junctions, whose values were derived from valence offsets and gaps, or from tunnelling fits that their authors call underestimates (Kim et al., 2017 and 2019; Cho et al., 2021). Alloys and the gaps are unchecked.", "properties": {"barrier for holes": {"bar": "missed, with too few cases, an error in a change of 0.43 eV, against a bar of 0.35 and 0.73 for predicting no change, and an error in a value of 0.58 eV, against a bar of 0.17", "least_change_taken_as_resolved": "0.75 eV"}}, "failed": {"barrier for electrons": "an error in a change of 0.83 eV, against a bar of 0.13 and 0.27 for predicting no change"}}, "warnings": "An alloy is one small ordered cell, the interfaces are undoped, and the atoms don't vibrate. Whether a layer could be grown, or would relax its strain, separate or take another structure, is untested. Each bulk layer keeps a centre of inversion, so a ferroelectric is calculated unpolarised. The superlattice's free planes can polarise. In five junctions with a titanate, barring their moves in the plane changed the r²SCAN line-up by up to 0.05 eV. Relaxed in the DFT code's r²SCAN, eleven alloys' lattice constants lay from 0.1% below to 0.8% above the interpolated ones, so an alloy's strains can be out by that much. Two B cations in equal amounts are in rock-salt order, whose gap may be far from a random alloy's. The layers share an AO plane at one interface and a BO₂ plane at the other, and the barriers are the mean of the two. Those planes leave no charge even where the cations' valences differ, so any electron gas is left out.", "definitions": "The barrier for electrons is the second layer's conduction edge less the first's, and that for holes is the first's valence edge less the second's. Of the four methods, the last is the result, and the only one that the check against measurements speaks of. The substrate only sets the lattice in the plane. Strain is positive under tension, against a lattice that in an alloy is interpolated linearly between calculated ones.", "barriers_from_the_first_layer_into_the_second_eV": {"r²SCAN": {"electrons": -2.557, "holes": 0.035}, "HSE06": {"electrons": -3.0, "holes": 0.019}, "dielectric-dependent hybrid": {"electrons": -3.038, "holes": -0.197}, "that hybrid with spin–orbit coupling": {"electrons": -3.081, "holes": -0.191}}, "calculated_alignment": "straddling (type I)", "layers": [{"material": "LaScO₃", "is_an_ordered_model_of_an_alloy": false, "strains_along_the_cell_vectors_in_the_plane_percent": [-0.87, -0.87], "principal_strains_in_the_plane_percent": [-0.87, -0.87], "strain_along_the_growth_percent": 0.62, "mean_bonds_A": {"Sc–O": 2.096}, "mean_B_O_B_angles_degrees": {"in the plane": 149.0, "across the plane": 148.7}, "electronic_permittivity_r2scan": 4.64, "share_of_exact_exchange": 0.215, "orbitals_of_the_edges_r2scan": {"valence": {"O 2p": 0.96, "La 5p": 0.011, "La 5d": 0.019, "La 4f": 0.006}, "conduction": {"O 2p": 0.024, "Sc 3d": 0.631, "La 5d": 0.103, "La 4f": 0.242}}, "gap_eV": {"r²SCAN": 4.462, "HSE06": 5.799, "dielectric-dependent hybrid": 6.185, "that hybrid with spin–orbit coupling": 6.184}, "structure_before_relaxing_A": {"symbols": ["O", "O", "O", "O", "O", "O", "O", "O", "O", "O", "O", "O", "Sc", "Sc", "Sc", "Sc", "La", "La", "La", "La"], "cell": [[5.683, 0.0, 0.0], [0.0, 5.683, 0.0], [0.0, 0.0, 8.149721]], "positions": [[1.278675, 1.562825, -0.20376], [4.120175, 1.278675, 0.20376], [1.562825, 4.404325, -0.20376], [4.404325, 4.120175, 0.20376], [0.284126, 0.0, 2.03743], [2.557374, 2.8415, 2.03743], [1.278675, 1.562825, 4.278621], [4.120175, 1.278675, 3.8711], [1.562825, 4.404325, 4.278621], [4.404325, 4.120175, 3.8711], [-0.284126, 0.0, 6.112291], [3.125626, 2.8415, 6.112291], [0.0, 0.0, 0.0], [2.8415, 2.8415, 0.0], [0.0, 0.0, 4.074861], [2.8415, 2.8415, 4.074861], [2.8415, 0.0, 2.03743], [0.0, 2.8415, 2.03743], [2.8415, 0.0, 6.112291], [0.0, 2.8415, 6.112291]]}, "structure_after_relaxing_A": {"symbols": ["O", "O", "O", "O", "O", "O", "O", "O", "O", "O", "O", "O", "Sc", "Sc", "Sc", "Sc", "La", "La", "La", "La"], "cell": [[5.683, 0.0, 0.0], [0.0, 5.683, 0.0], [0.0, 0.0, 8.156985]], "positions": [[1.167808, 1.678705, 7.732001], [4.009308, 1.162795, 0.424984], [1.673692, 4.520205, 7.732001], [4.515192, 4.004295, 0.424984], [0.547895, 0.162276, 2.039246], [2.293605, 3.003776, 2.039246], [1.167808, 1.678705, 4.503476], [4.009308, 1.162795, 3.653509], [1.673692, 4.520205, 4.503476], [4.515192, 4.004295, 3.653509], [5.135105, -0.162276, 6.117739], [3.389395, 2.679224, 6.117739], [0.0, 0.0, -0.0], [2.8415, 2.8415, -0.0], [0.0, -0.0, 4.078493], [2.8415, 2.8415, 4.078493], [2.89912, -0.222141, 2.039246], [-0.05762, 2.619359, 2.039246], [2.78388, 0.222141, 6.117739], [0.05762, 3.063641, 6.117739]]}}, {"material": "K₀.₅Na₀.₅NbO₃", "is_an_ordered_model_of_an_alloy": true, "strains_along_the_cell_vectors_in_the_plane_percent": [1.99, 1.99], "principal_strains_in_the_plane_percent": [1.99, 1.99], "strain_along_the_growth_percent": 0.39, "mean_bonds_A": {"Nb–O": 1.999}, "mean_B_O_B_angles_degrees": {"in the plane": 179.0, "across the plane": 180.0}, "electronic_permittivity_r2scan": 5.65, "share_of_exact_exchange": 0.177, "orbitals_of_the_edges_r2scan": {"valence": {"O 2p": 0.999}, "conduction": {"Nb 4d": 0.999}}, "gap_eV": {"r²SCAN": 1.94, "HSE06": 2.818, "dielectric-dependent hybrid": 2.95, "that hybrid with spin–orbit coupling": 2.911}, "structure_before_relaxing_A": {"symbols": ["O", "O", "O", "O", "O", "O", "O", "O", "O", "O", "O", "O", "Nb", "Nb", "Nb", "Nb", "K", "Na", "K", "Na"], "cell": [[5.683, 0.0, 0.0], [0.0, 5.683, 0.0], [0.0, 0.0, 7.787289]], "positions": [[1.278675, 1.562825, -0.194682], [4.120175, 1.278675, 0.194682], [1.562825, 4.404325, -0.194682], [4.404325, 4.120175, 0.194682], [0.28415, 0.0, 1.946822], [2.55735, 2.8415, 1.946822], [1.278675, 1.562825, 4.088327], [4.120175, 1.278675, 3.698962], [1.562825, 4.404325, 4.088327], [4.404325, 4.120175, 3.698962], [-0.28415, 0.0, 5.840467], [3.12565, 2.8415, 5.840467], [0.0, 0.0, 0.0], [2.8415, 2.8415, 0.0], [0.0, 0.0, 3.893644], [2.8415, 2.8415, 3.893644], [2.8415, 0.0, 1.946822], [0.0, 2.8415, 1.946822], [2.8415, 0.0, 5.840467], [0.0, 2.8415, 5.840467]]}, "structure_after_relaxing_A": {"symbols": ["O", "O", "O", "O", "O", "O", "O", "O", "O", "O", "O", "O", "Nb", "Nb", "Nb", "Nb", "K", "Na", "K", "Na"], "cell": [[5.683, 0.0, 0.0], [0.0, 5.683, 0.0], [0.0, 0.0, 7.910912]], "positions": [[1.408526, 1.432959, 7.910966], [4.274865, 1.433348, -3e-05], [1.408135, 4.249652, 7.910941], [4.274474, 4.250041, -5.5e-05], [-8.8e-05, 6.8e-05, 1.977728], [2.84189, 2.841504, 1.977728], [1.408526, 1.432959, 3.955401], [4.274865, 1.433348, 3.955486], [1.408135, 4.249652, 3.955426], [4.274474, 4.250041, 3.955511], [5.683088, -6.8e-05, 5.933184], [2.84111, 2.841496, 5.933184], [-0.0, -0.0, -0.0], [2.8415, 2.8415, -0.0], [-0.0, -0.0, 3.955456], [2.8415, 2.8415, 3.955456], [2.841459, -1.8e-05, 1.977728], [0.000907, 2.841907, 1.977728], [2.841541, 1.8e-05, 5.933184], [-0.000907, 2.841093, 5.933184]]}}], "superlattice": {"thicknesses_A": {"K₀.₅Na₀.₅NbO₃": 21.8, "LaScO₃": 26.5}, "atoms_held": [1, 3, 6, 8, 11, 14, 17, 20, 23, 26, 29, 31, 34, 36, 39, 42, 45, 48, 51, 53, 56, 59, 63, 66, 70, 73, 76, 79, 82, 85, 89, 92, 95, 98, 102, 105, 108, 111, 115, 118], "structure_before_relaxing_A": {"symbols": ["O", "O", "O", "O", "O", "O", "O", "O", "O", "O", "O", "O", "O", "O", "O", "O", "O", "O", "O", "O", "O", "O", "O", "O", "O", "O", "O", "O", "O", "O", "O", "O", "O", "Nb", "Nb", "Nb", "Nb", "Nb", "Nb", "Nb", "Nb", "Nb", "Nb", "Nb", "K", "K", "K", "Na", "Na", "Na", "K", "K", "Na", "Na", "Na", "O", "O", "O", "O", "O", "O", "O", "O", "O", "O", "O", "O", "O", "O", "O", "O", "O", "O", "O", "O", "O", "O", "O", "O", "O", "O", "O", "O", "O", "O", "O", "O", "O", "O", "O", "O", "O", "O", "O", "Sc", "Sc", "Sc", "Sc", "Sc", "Sc", "Sc", "Sc", "Sc", "Sc", "Sc", "Sc", "Sc", "La", "La", "La", "La", "La", "La", "La", "La", "La", "La", "La", "La", "La"], "cell": [[5.683, 0.0, 0.0], [0.0, 5.683, 0.0], [0.0, 0.0, 48.265209]], "positions": [[1.408526, 1.432959, 5.4e-05], [1.408526, 1.432959, 7.910966], [1.408526, 1.432959, 15.821878], [4.274865, 1.433348, 7.910882], [4.274865, 1.433348, 15.821794], [1.408135, 4.249652, 2.9e-05], [1.408135, 4.249652, 7.910941], [1.408135, 4.249652, 15.821853], [4.274474, 4.250041, 7.910857], [4.274474, 4.250041, 15.821769], [5.682912, 6.8e-05, 1.977728], [5.682912, 6.8e-05, 9.88864], [5.682912, 6.8e-05, 17.799552], [2.84189, 2.841504, 1.977728], [2.84189, 2.841504, 9.88864], [2.84189, 2.841504, 17.799552], [1.408526, 1.432959, 3.955401], [1.408526, 1.432959, 11.866313], [1.408526, 1.432959, 19.777225], [4.274865, 1.433348, 3.955486], [4.274865, 1.433348, 11.866398], [4.274865, 1.433348, 19.77731], [1.408135, 4.249652, 3.955426], [1.408135, 4.249652, 11.866338], [1.408135, 4.249652, 19.77725], [4.274474, 4.250041, 3.955511], [4.274474, 4.250041, 11.866423], [4.274474, 4.250041, 19.777335], [8.8e-05, 5.682932, 5.933184], [8.8e-05, 5.682932, 13.844096], [2.84111, 2.841496, 5.933184], [2.84111, 2.841496, 13.844096], [2.84111, 2.841496, 21.755008], [0.0, -0.0, 0.0], [0.0, -0.0, 7.910912], [0.0, -0.0, 15.821824], [2.8415, 2.8415, 7.910912], [2.8415, 2.8415, 15.821824], [0.0, -0.0, 3.955456], [0.0, -0.0, 11.866368], [0.0, -0.0, 19.77728], [2.8415, 2.8415, 3.955456], [2.8415, 2.8415, 11.866368], [2.8415, 2.8415, 19.77728], [2.841459, 5.682982, 1.977728], [2.841459, 5.682982, 9.88864], [2.841459, 5.682982, 17.799552], [0.000907, 2.841907, 1.977728], [0.000907, 2.841907, 9.88864], [0.000907, 2.841907, 17.799552], [2.841541, 1.8e-05, 5.933184], [2.841541, 1.8e-05, 13.844096], [5.682093, 2.841093, 5.933184], [5.682093, 2.841093, 13.844096], [5.682093, 2.841093, 21.755008], [1.167808, 1.678705, 23.36927], [1.167808, 1.678705, 31.526255], [1.167808, 1.678705, 39.68324], [4.009308, 1.162795, 24.219238], [4.009308, 1.162795, 32.376223], [4.009308, 1.162795, 40.533208], [4.009308, 1.162795, 0.424984], [1.673692, 4.520205, 23.36927], [1.673692, 4.520205, 31.526255], [1.673692, 4.520205, 39.68324], [4.515192, 4.004295, 24.219238], [4.515192, 4.004295, 32.376223], [4.515192, 4.004295, 40.533208], [4.515192, 4.004295, 0.424984], [0.547895, 0.162276, 25.8335], [0.547895, 0.162276, 33.990485], [0.547895, 0.162276, 42.14747], [2.293605, 3.003776, 25.8335], [2.293605, 3.003776, 33.990485], [2.293605, 3.003776, 42.14747], [1.167808, 1.678705, 28.29773], [1.167808, 1.678705, 36.454715], [1.167808, 1.678705, 44.6117], [4.009308, 1.162795, 27.447763], [4.009308, 1.162795, 35.604748], [4.009308, 1.162795, 43.761733], [1.673692, 4.520205, 28.29773], [1.673692, 4.520205, 36.454715], [1.673692, 4.520205, 44.6117], [4.515192, 4.004295, 27.447763], [4.515192, 4.004295, 35.604748], [4.515192, 4.004295, 43.761733], [5.135105, 5.520724, 21.755008], [5.135105, 5.520724, 29.911993], [5.135105, 5.520724, 38.068978], [5.135105, 5.520724, 46.225963], [3.389395, 2.679224, 29.911993], [3.389395, 2.679224, 38.068978], [3.389395, 2.679224, 46.225963], [0.0, 0.0, 23.794254], [0.0, 0.0, 31.951239], [0.0, 0.0, 40.108224], [2.8415, 2.8415, 23.794254], [2.8415, 2.8415, 31.951239], [2.8415, 2.8415, 40.108224], [2.8415, 2.8415, -0.0], [0.0, 0.0, 27.872747], [0.0, 0.0, 36.029732], [0.0, 0.0, 44.186717], [2.8415, 2.8415, 27.872747], [2.8415, 2.8415, 36.029732], [2.8415, 2.8415, 44.186717], [2.89912, 5.460859, 25.8335], [2.89912, 5.460859, 33.990485], [2.89912, 5.460859, 42.14747], [5.62538, 2.619359, 25.8335], [5.62538, 2.619359, 33.990485], [5.62538, 2.619359, 42.14747], [2.78388, 0.222141, 21.755008], [2.78388, 0.222141, 29.911993], [2.78388, 0.222141, 38.068978], [2.78388, 0.222141, 46.225963], [0.05762, 3.063641, 29.911993], [0.05762, 3.063641, 38.068978], [0.05762, 3.063641, 46.225963]]}, "structure_after_relaxing_A": {"symbols": ["O", "O", "O", "O", "O", "O", "O", "O", "O", "O", "O", "O", "O", "O", "O", "O", "O", "O", "O", "O", "O", "O", "O", "O", "O", "O", "O", "O", "O", "O", "O", "O", "O", "Nb", "Nb", "Nb", "Nb", "Nb", "Nb", "Nb", "Nb", "Nb", "Nb", "Nb", "K", "K", "K", "Na", "Na", "Na", "K", "K", "Na", "Na", "Na", "O", "O", "O", "O", "O", "O", "O", "O", "O", "O", "O", "O", "O", "O", "O", "O", "O", "O", "O", "O", "O", "O", "O", "O", "O", "O", "O", "O", "O", "O", "O", "O", "O", "O", "O", "O", "O", "O", "O", "Sc", "Sc", "Sc", "Sc", "Sc", "Sc", "Sc", "Sc", "Sc", "Sc", "Sc", "Sc", "Sc", "La", "La", "La", "La", "La", "La", "La", "La", "La", "La", "La", "La", "La"], "cell": [[5.683, 0.0, 0.0], [0.0, 5.683, 0.0], [0.0, 0.0, 48.265209]], "positions": [[1.276896, 1.475013, -0.448509], [1.408526, 1.432959, 7.910966], [1.360612, 1.44251, 15.753557], [4.274865, 1.433348, 7.910882], [4.232259, 1.431929, 15.862747], [1.562611, 4.440737, -0.447719], [1.408135, 4.249652, 7.910941], [1.371592, 4.260087, 15.78977], [4.274474, 4.250041, 7.910857], [4.24283, 4.234744, 15.888778], [5.862188, 0.084843, 1.946741], [5.682912, 6.8e-05, 9.88864], [5.803552, 0.019785, 17.810965], [2.570896, 2.827552, 2.052897], [2.84189, 2.841504, 9.88864], [2.618672, 2.790825, 17.793635], [1.353598, 1.449889, 4.071662], [1.408526, 1.432959, 11.866313], [1.322117, 1.470546, 20.049045], [4.239784, 1.425028, 3.890422], [4.274865, 1.433348, 11.866398], [4.124381, 1.220222, 19.686771], [1.379447, 4.293508, 4.020743], [1.408135, 4.249652, 11.866338], [1.666068, 4.40898, 19.994547], [4.270563, 4.245773, 3.860304], [4.274474, 4.250041, 11.866423], [4.47115, 4.049418, 19.484605], [-0.060561, 5.673177, 5.94295], [8.8e-05, 5.682932, 13.844096], [2.824564, 2.858487, 5.939996], [2.84111, 2.841496, 13.844096], [3.251671, 2.789987, 21.658031], [-0.033326, 0.00037, 0.041131], [0.0, 0.0, 7.910912], [0.142914, 0.017397, 15.820491], [2.8415, 2.8415, 7.910912], [2.969483, 2.842747, 15.834126], [0.150954, 0.022073, 3.999568], [0.0, 0.0, 11.866368], [-0.012073, 0.140421, 19.800081], [2.990911, 2.847322, 3.912948], [2.8415, 2.8415, 11.866368], [2.957533, 3.009415, 19.776198], [2.886693, 5.665468, 1.990425], [2.841459, 5.682982, 9.88864], [2.870016, 5.702093, 17.752996], [0.133566, 2.874525, 2.161293], [0.000907, 2.841907, 9.88864], [0.161288, 2.972324, 17.668558], [2.887526, 0.003742, 5.948237], [2.841541, 1.8e-05, 13.844096], [5.856911, 2.863533, 5.998893], [5.682093, 2.841093, 13.844096], [5.741067, 3.045841, 21.873855], [1.249461, 1.626097, 23.346465], [1.167808, 1.678705, 31.526255], [1.168199, 1.676368, 39.683274], [4.017973, 1.154212, 24.063348], [4.009308, 1.162795, 32.376223], [4.011297, 1.159417, 40.540175], [4.16041, 1.178839, -0.004056], [1.785766, 4.604556, 23.47885], [1.673692, 4.520205, 31.526255], [1.676012, 4.518806, 39.687887], [4.498967, 4.045675, 24.252193], [4.515192, 4.004295, 32.376223], [4.517243, 4.000768, 40.53921], [4.59294, 4.042963, 0.157674], [0.537455, 0.175224, 25.813714], [0.547895, 0.162276, 33.990485], [0.544153, 0.159811, 42.143641], [2.304249, 2.980818, 25.815577], [2.293605, 3.003776, 33.990485], [2.29888, 2.990727, 42.141304], [1.184803, 1.673788, 28.300996], [1.167808, 1.678705, 36.454715], [1.156298, 1.672747, 44.605788], [4.02623, 1.176548, 27.417277], [4.009308, 1.162795, 35.604748], [3.992643, 1.125685, 43.811919], [1.68031, 4.521003, 28.279031], [1.673692, 4.520205, 36.454715], [1.701266, 4.531546, 44.558755], [4.523852, 4.008247, 27.429039], [4.515192, 4.004295, 35.604748], [4.535566, 3.974866, 43.781408], [5.299901, 5.467273, 21.658754], [5.137291, 5.522243, 29.903504], [5.135105, 5.520724, 38.068978], [5.230508, 5.505924, 46.226057], [3.394934, 2.679989, 29.906038], [3.389395, 2.679224, 38.068978], [3.322544, 2.745176, 46.206432], [0.055005, -0.017899, 23.785999], [0.0, 0.0, 31.951239], [-0.000504, -0.002452, 40.103388], [2.818547, 2.864651, 23.790564], [2.8415, 2.8415, 31.951239], [2.843978, 2.837363, 40.105271], [2.883224, 2.870858, 0.011307], [0.005778, 0.007029, 27.856592], [0.0, 0.0, 36.029732], [0.020627, -0.023547, 44.170739], [2.852083, 2.84411, 27.859555], [2.8415, 2.8415, 36.029732], [2.829997, 2.832108, 44.182849], [2.916638, 5.470123, 25.795065], [2.89912, 5.460859, 33.990485], [2.899985, 5.449635, 42.150478], [5.627885, 2.634988, 25.789033], [5.62538, 2.619359, 33.990485], [5.630177, 2.611475, 42.148235], [2.813166, 0.263965, 21.91231], [2.782411, 0.222246, 29.901208], [2.78388, 0.222141, 38.068978], [2.809771, 0.19172, 46.195307], [0.063229, 3.064292, 29.898359], [0.05762, 3.063641, 38.068978], [0.021532, 3.002363, 46.253577]]}}, "run_times": ["r²SCAN relaxation of a strained layer in the DFT code, 4 runs (20 atoms): 27 to 44 s each on 16 vCPUs (AMD EPYC).", "r²SCAN bands and permittivity of a strained layer in the DFT code, 2 runs (20 atoms): 54 to 96 s each on 16 vCPUs (AMD EPYC).", "r²SCAN, HSE06, dielectric-dependent hybrid and spin–orbit levels of a strained layer in the DFT code, 2 runs (20 atoms): 179 to 214 s each on 16 vCPUs (AMD EPYC).", "r²SCAN relaxation of the superlattice (120 atoms): 347 s on 16 vCPUs (Intel Xeon)."]}